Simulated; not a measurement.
{"formula": "FeSn2O2Cl2", "space_group": "C2/m", "property": "orbital make-up of the electronic states", "method": {"name": "r²SCAN+U+rVV10 (U = 2.5 eV on Fe), with Löwdin's projections of the states", "program": "our DFT code", "known_error": "In our tests on eleven compounds of Cr to Ni, VASP's U, which acts on other orbitals than our DFT code's, gave the d states 1 to 9 points more of the valence edge, in one made the lowest empty state another band's, and moved the d states' centre up by up to 0.4 eV and the anion's p down by up to 0.6 in the five where those were compared, while another choice of orbitals often changes a share by 10 to 60% of itself."}, "notes": ["Our DFT code projects the states on free atoms' orbitals, made orthogonal by Löwdin's method, and our own script averages over energy, so counts and shares are approximate.", "A shell's centre is the mean energy of the middle 80% of its filled states, over all its element's atoms, and its marks are the means around their 10% and 90% points. Its count includes its share of the bonds, so a formally empty shell has one too.", "What a shell has below the lowest energy that is counted, as in the 2s bands of N, O and F, is left out, so its count can be short.", "Energies are from the valence-band top, and states are counted down to −12 eV, or −17 for Sn 5s. A shell may have gaps between its marks, so its centre is a mean and needn't be a level. Weight in a distant band can pull a mark far out, and the centre too.", "The U lowers the filled states of the shell that it acts on and raises the empty ones, so these figures depend on its size.", "The shares of the highest filled and the lowest empty state are means over any states that are degenerate with them. Those within 0.3 eV can differ, since a flatter band nearby can outweigh that state.", "The rest of the states lies in shells that aren't named, such as most elements' outer s, or in no orbital, as between the atoms. Most metals' empty p shells aren't projected on, so their neighbours' counts and shares take in part of that weight.", "These states are calculated without spin–orbit coupling, which would split Sn 5p.", "The remaining notes are on the crystal's structure and ground state.", "In our tests on oxides, the gap in r²SCAN with a U missed measured ones by 0.5 eV on average, and was about as often too wide as too narrow.", "r²SCAN+U+rVV10 can choose the wrong magnetic order, or give one to a crystal that really has none."], "caution": "The crystal's structure or ground state is in some doubt; see the notes after the results.", "structure": {"cell": {"a": 11.759, "b": 3.591, "c": 7.802, "beta": 124.32}, "sites": [["Fe", "2a", 0, 0, 0], ["Sn", "4i", 0.1844, 0, 0.7697], ["O", "4i", 0.1902, 0, 0.057], ["Cl", "4i", 0.4229, 0, 0.7256]], "relaxed_in": "r²SCAN+U+rVV10 (U = 2.5 eV on Fe)", "starting_structure": "a calculated one from the Alexandria database"}, "values": {"filled_shells": {"Fe 3d": {"electrons_per_atom": 6.2, "centre_eV": -3.35, "lower_mark_eV": -5.5, "upper_mark_eV": -0.4}, "Sn 5s": {"electrons_per_atom": 1.7, "centre_eV": -4.39, "lower_mark_eV": -7.5, "upper_mark_eV": -0.5}, "Sn 5p": {"electrons_per_atom": 1.1, "centre_eV": -3.27, "lower_mark_eV": -5.7, "upper_mark_eV": -0.6}, "O 2p": {"electrons_per_atom": 5.0, "centre_eV": -4.09, "lower_mark_eV": -7.0, "upper_mark_eV": -1.4}, "Cl 3p": {"electrons_per_atom": 5.5, "centre_eV": -3.19, "lower_mark_eV": -5.0, "upper_mark_eV": -1.4}}, "shares_within_0.3_eV_of_the_valence_band_top_percent": {"Fe 3d": 60, "Sn 5s": 12, "O 2p": 11, "Cl 3p": 10, "Sn 5p": 6, "the rest": 1}, "shares_within_0.3_eV_of_the_conduction_band_bottom_percent": {"Sn 5p": 72, "Fe 3d": 6, "O 2p": 4, "Sn 5s": 3, "Cl 3p": 2, "the rest": 13}, "shares_of_the_highest_filled_state_percent": {"Sn 5s": 33, "O 2p": 23, "Fe 3d": 19, "Sn 5p": 13, "Cl 3p": 11, "the rest": 1}, "shares_of_the_lowest_empty_state_percent": {"Sn 5p": 74, "Fe 3d": 5, "Sn 5s": 4, "O 2p": 3, "Cl 3p": 1, "the rest": 13}}, "ground_state": {"method": "r²SCAN+U+rVV10", "program": "our DFT code", "energy_above_hull_meV_per_atom": 0, "magnetic_order": "antiferromagnetic"}, "notes_on_the_results": {"notes": ["The remaining notes are on the crystal's structure and ground state.", "The electrons with a U may settle in several states, and this is the lowest that a search found in this cell."]}, "run_times": {"this_property": ["Our DFT code, r²SCAN+U+rVV10 single point with density of states (14 atoms, 84 k-points, 672-point k-mesh for the density of states, spin-polarised): 46 s on 16 vCPUs (Intel Xeon)."]}}